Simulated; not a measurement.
{"formula": "Sc6FeZn5", "space_group": "Immm", "property": "relaxed structure and formation energy", "method": {"name": "r²SCAN", "program": "dft", "known_error": "On magnetic metals in our tests, it missed measured formation enthalpies by 0.08 eV per atom and volumes by 2% on average. Its competing phases and elements may have used any of our builds. Put on one zero, their energies agreed within 0.13 meV per atom in nine of ten, but about one magnetic run in fifty ended in another state."}, "notes": ["A learned potential took the relaxation's first steps, and DFT finished it. No distortion of lower symmetry was looked for, except any that an order of spins or orbitals brings, so the crystal may be unstable against one.", "The hull is built from a list of measured and predicted phases of these elements, in the same method. Most of those were relaxed by a learned potential and then loosely by DFT, which in a few left the potential's cell as it was.", "In our tests the cohesive energies of 22 transition metals missed by 0.4 eV per atom on average, and a compound carries its elements' errors in proportion.", "The states at the Fermi level are averaged over about 0.1 eV.", "A label such as Sc1 counts that element's sites, in the structure's order.", "The formation energy is relative to hcp Sc (ferromagnetic in r²SCAN, unlike the real metal; the moments lower that metal by about 40 meV per Sc atom), ferromagnetic bcc Fe and hcp Zn.", "Our list of phases has no other structure of this formula, so none was compared.", "r²SCAN puts the magnetic metals Cr, Fe and Co too low in energy beside many of their compounds, so one that has been made can seem unstable, most of all where that element is among its competing phases. In our tests, the formation energies of CoSb, Co₂P, Zr₂Co, HfCo₂, FeGe, FeSi and Cr₃Si lay about 0.1 to 0.2 eV per atom above measured ones, but those of Pt's alloys with Cr or Fe (CrPt₃, FePt, FePt₃ and Fe₃Pt) lay about as far below.", "r²SCAN can give a metal moments that are too large, or that the real one lacks, and can choose the wrong order."], "structure": {"cell": {"a": 4.671, "b": 6.636, "c": 13.992}, "sites": [["Sc", "4g", 0, 0.2378, 0], ["Sc", "8l", 0, 0.2568, 0.3381], ["Fe", "2b", 0, 0.5, 0.5], ["Zn", "2c", 0.5, 0.5, 0], ["Zn", "4i", 0, 0, 0.1682], ["Zn", "4j", 0.5, 0, 0.3337]], "relaxed_in": "r²SCAN", "before_relaxation": {"source": "a calculated one from the Alexandria database", "space_group": "Immm", "cell": {"a": 4.661, "b": 6.7, "c": 13.921}, "sites": [["Sc", "4g", 0, 0.2326, 0], ["Sc", "8l", 0, 0.2605, 0.3407], ["Fe", "2b", 0, 0.5, 0.5], ["Zn", "2c", 0.5, 0.5, 0], ["Zn", "4i", 0, 0, 0.1733], ["Zn", "4j", 0.5, 0, 0.3332]]}}, "values": {"formation_energy_eV_per_atom": -0.331, "energy_above_hull_meV_per_atom": 32, "cohesive_energy_eV_per_atom": 3.35, "band_gap_eV": 0.0, "states_at_fermi_level_per_eV_per_atom": 0.65, "unenhanced_sommerfeld_coefficient_mJ_per_K2_per_mol_of_atoms": 1.53, "density_g_per_cm3": 5.0, "volume_Å3_per_atom": 18.07, "magnetic_order": "ferrimagnetic", "kind_of_order_is_decided_in_this_method": true, "net_moment_μB_per_formula_unit": 0.17, "dimensions_of_bonding": 3, "is_polar": false, "nearest_neighbours_Å": {"Sc–Fe": 2.78, "Sc–Zn": 2.83}, "neighbours": {"Sc1": "2 Fe at 2.82 Å, 6 Zn (2 at 2.83 and 4 at 2.91 Å) and 6 Sc (1 at 3.16, 4 at 3.25 and 1 at 3.48 Å)", "Sc2": "1 Fe at 2.78 Å, 7 Zn (3 at 2.84, 3 at 2.89 and 1 at 2.92 Å) and 6 Sc at 3.23 to 3.41 Å", "Fe": "8 Sc (4 at 2.78 and 4 at 2.82 Å) and 6 Zn at 3.32 Å", "Zn1": "8 Sc (4 at 2.84 and 4 at 2.91 Å), 4 Zn at 3.30 Å and 2 Fe at 3.32 Å", "Zn2": "8 Sc (2 at 2.83, 4 at 2.84 and 2 at 2.92 Å), 4 Zn (2 at 3.29 and 2 at 3.32 Å) and 2 Fe at 3.32 Å", "Zn3": "8 Sc (6 at 2.89 and 2 at 2.91 Å) and 6 Zn (2 at 3.29, 2 at 3.30 and 2 at 3.32 Å)"}, "lowest_mixture_of_other_formulas": [{"formula": "ScZn", "space_group": "Pm-3m", "share_of_atoms": 0.75, "formation_energy_eV_per_atom": -0.407, "structure_is_from": "the Materials Project"}, {"formula": "ScFe2", "space_group": "Fd-3m", "share_of_atoms": 0.125, "formation_energy_eV_per_atom": -0.164, "structure_is_from": "the Materials Project"}, {"formula": "Sc2Zn", "space_group": "Pnma", "share_of_atoms": 0.125, "formation_energy_eV_per_atom": -0.295, "structure_is_from": "OQMD"}], "energy_above_that_mixture_meV_per_atom": 32}, "run_times": {"relaxation_and_ground_state": ["The learned potential PET-OMat, first guess at the structure, which DFT may not use (12 atoms): 14 s on 4 vCPUs (Intel Xeon).", "r²SCAN single point, 5 runs (12 atoms): from 13 s (144 k-points, light settings) to 40 s (135 k-points, spin-polarised, light settings) on 4 vCPUs (Intel Xeon), summing to 2.3 min.", "r²SCAN single point, 14 runs (spin-polarised): from 6 s (12 atoms, 192 k-points, light settings) to 62 s (24 atoms, 72 k-points, light settings) on 16 vCPUs, summing to 5.8 min.", "r²SCAN relaxation, 2 runs (spin-polarised): 18 s (12 atoms, 200 k-points, 5 steps) and 37 s (24 atoms, 216 k-points, 4 steps) on 16 vCPUs.", "r²SCAN single point with band energies (12 atoms, 432 k-points, bands at 175 k-points, spin-polarised): 20 s on 16 vCPUs (AMD EPYC).", "Together these used 2.0 vCPU-hours."]}}